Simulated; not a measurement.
{"formula": "SrZnSb", "space_group": "C2/m", "property": "Bader charges", "method": {"name": "r²SCAN+rVV10, with Bader's analysis of the density", "program": "our DFT code", "known_error": "In our tests on over 100 crystals, our DFT code's and VASP's mean charges of an element differed by 0.01 e in the median, and by about 0.3 e at most, in perchlorates, where our DFT code's match a calculation with all the electrons."}, "notes": ["A Bader charge is not an oxidation state: in a salt it's usually smaller, and in an alloy it also counts how the atoms share the space.", "Our own script averages the atoms' charges, and gives any maximum of the density on a bond between two like atoms of a non-metal or metalloid to those atoms.", "The values leave out spin–orbit coupling.", "The remaining notes are on the crystal's structure and ground state.", "Without spin–orbit coupling, a narrow gap in r²SCAN+rVV10 of a compound of Sb, Te, Hg or Tl can be too wide as well as too narrow."], "structure": {"cell": {"a": 11.036, "b": 4.645, "c": 6.903, "beta": 99.2}, "sites": [["Sr", "4i", 0.122, 0, 0.2694], ["Zn", "4i", 0.3976, 0, 0.0644], ["Sb", "4i", 0.1731, 0, 0.7631]], "relaxed_in": "r²SCAN+rVV10", "starting_structure": "a calculated one from the Alexandria database"}, "values": {"mean_charges_e": {"Sr": 1.39, "Zn": -0.06, "Sb": -1.33}, "mean_basin_volumes_Å3": {"Sr": 21.0, "Zn": 21.2, "Sb": 45.1}}, "ground_state": {"method": "r²SCAN+rVV10", "program": "our DFT code", "energy_above_hull_meV_per_atom": 90, "magnetic_order": "none"}, "run_times": {"this_property": ["Our DFT code, r²SCAN+rVV10 single point with Bader charges (6 atoms, 240 k-points): 16 s on 4 vCPUs (AMD EPYC)."]}}